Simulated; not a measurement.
{"formula": "Cu2HgIn2S5", "space_group": "Cm", "property": "doping limits", "method": {"name": "r²SCAN supercells of the charged native defects, at one k-point, corrected for their size, and set against HSE06's band edges", "program": "VASP 6.6.1, with our DFT code for the band edges and the permittivity, and pydefect 0.10.1 for the correction", "known_error": "Where two crystals' limits differed by 0.75 eV or more, the one with the lower value had reached the higher measured carrier density in 26 of 26 p-type pairs, mostly against three oxides, and 36 of 47 n-type ones, and in wide gaps the limits can be too hopeful by 0.7 eV or more."}, "notes": ["A limit is the Fermi level at which the first of these native defects costs nothing, and says nothing of whether a dopant dissolves or is shallow.", "The remaining notes are on the crystal's structure and ground state.", "r²SCAN puts Cu's and Ag's filled d levels too high, so such a compound's gap is typically 0.6 to 1.1 eV too narrow, and can close."], "values": {"host_band_gap_eV": 0.74, "p_type_limit_above_valence_band_eV": 0.12, "n_type_limit_below_conduction_band_eV": 0.06, "growth_for_these_limits": "the best for each doping"}, "structure": {"cell": {"a": 20.693, "b": 3.966, "c": 5.594, "beta": 105.4}, "sites": [["Cu", "2a", 0, 0, 0], ["Cu", "2a", 0.1904, 0, 0.1943], ["Hg", "2a", 0.4031, 0, 0.4162], ["In", "2a", 0.5949, 0, 0.6054], ["In", "2a", 0.7924, 0, 0.8068], ["S", "2a", 0.0946, 0, 0.3321], ["S", "2a", 0.2857, 0, 0.526], ["S", "2a", 0.4997, 0, 0.7936], ["S", "2a", 0.6939, 0, 0.9818], ["S", "2a", 0.9012, 0, 0.1216]], "relaxed_in": "r²SCAN", "starting_structure": "a calculated one, made by putting other elements into a structure from the Materials Project or the Crystallography Open Database and relaxing it with the learned potential PET-OMat"}, "ground_state": {"method": "r²SCAN", "program": "our DFT code", "energy_above_hull_meV_per_atom": 13, "magnetic_order": "none"}, "notes_on_the_results": {"notes": ["The limits are from vacancies of Cu, Hg, In and S; interstitial Cu, Hg, In and S; the antisites S on Cu, S on Hg, S on In, Cu on S, Hg on S, Hg on Cu, In on S, In on Cu, In on Hg, Cu on Hg, Cu on In and Hg on In. Of the sites of S, only three were calculated. Net charges are in brackets, with any spin. With its electrons paired, each is taken at its usual charges, or, if it has none, at growing charges of both signs, up to one that is too great for it, and beyond 4 only as far as its ions' full charges lead. Unpaired electrons are tried where one of those states has a level for them. A listed state needn't be the defect's stable one anywhere in the gap, and at a high charge may include carriers that the host traps beside it. The supercell has 50 atoms, and its images lie 9.7 Å apart. There, at one mean-value k-point, away from Γ, VASP relaxed 144 defect structures with PBEsol, and then, with r²SCAN, each defect's best at each charge that it held. A relaxation stops, often at its first step in the second functional, once it is predicted to gain under 4 meV more in the first or 8 meV in the second, and that gain is counted. One that runs out of steps may have up to 50 meV left. The size correction (after Kumagai and Oba) uses a static permittivity of 13.9 to 15.8 by axis, from our DFT code's perturbation theory with r²SCAN. That functional gives this crystal next to no gap, so the permittivity is a rough one, from a coarse k-mesh that avoids the points of high symmetry.", "Aligned by the mean electrostatic potential, HSE06's valence-band top lies 0.61 eV below r²SCAN's, and its conduction-band bottom 0.13 eV above r²SCAN's, whose gap is 0.00 eV with the supercell's settings. Since its bands meet or nearly do, r²SCAN's edges needn't be the same states as HSE06's, so whatever rests on them is rough. Spin–orbit coupling is left out, and may narrow that gap by up to a few tenths of an eV. The chemical potentials are bounded by the crystal's competing phases, calculated in our DFT code with r²SCAN at 0 K. Any lower form of its own formula is ignored. These energies put the crystal 13 meV per atom above its competing phases of other formulas, which is within the functional's error, so it is taken as level with them, which narrows the chemical potentials' range or fixes them.", "p-type limit: 0.12 eV, counted from the valence-band top into the gap. With the Fermi level there, In on Hg (+) costs nothing. By HSE06's edges that is too near the edge to tell whether p-type doping is hindered. This is with chemical potentials, counted from the elements at 0 K, of −0.45 eV for Cu, −0.29 eV for Hg, −1.72 eV for In and −0.19 eV for S, in equilibrium with solid HgS from the Materials Project, solid CuInS₂ from the Materials Project, solid Cu₂InS₃ from Alexandria and solid HgIn₂S₄ from the Materials Project. The limit depends on how stable solid Cu₂InS₃ really is, for which only a predicted structure was used.", "In that growth, with the Fermi level at the valence-band top, the formation energies, in the order in which the donors would pin it, are −0.12 eV for In on Hg (+), −0.09 eV for Hg on Cu (+), 0.01 eV for In on Cu (2+), 1.15 eV for Hg on S (2+), 1.62 eV for the S vacancy (2+), 1.74 eV for interstitial Hg (2+), 2.62 eV for interstitial In (3+), 2.90 eV for In on S (3+), 1.00 eV for interstitial Cu (+), 2.89 eV for In on S (2+, spin 1/2), 3.15 eV for interstitial In (2+, spin 1/2), 1.73 eV for Hg on S (+, spin 1/2), 1.74 eV for S on In (+), 1.93 eV for Cu on S (+), 2.13 eV for S on Cu (+), 2.43 eV for interstitial Hg (+, spin 1/2), 2.54 eV for the S vacancy (+, spin 1/2), 3.01 eV for interstitial In (+) and 3.06 eV for In on S (+). Where a defect costs more at a greater charge, by these energies it never takes that charge with the Fermi level in the gap. In on Hg (+) has 4 S at 2.48 to 2.56 Å, where Hg had 4 S at 2.49 to 2.66 Å.", "n-type limit: 0.06 eV, counted from the conduction-band bottom into the gap. With the Fermi level there, Hg on In (−) costs nothing. By HSE06's edges that is too near the edge to tell whether n-type doping is hindered. This is with chemical potentials, counted from the elements at 0 K, of −0.31 eV for Cu, 0.00 eV for Hg, −1.29 eV for In and −0.48 eV for S, in equilibrium with elemental Hg, solid HgS from the Materials Project, solid CuInS₂ from the Materials Project and solid HgIn₂S₄ from the Materials Project.", "In that growth, with the Fermi level at the conduction-band bottom, the formation energies, in the order in which the acceptors would pin it, are −0.06 eV for Hg on In (−), −0.05 eV for Cu on Hg (−), 0.13 eV for Cu on In (2−), 0.14 eV for the Cu vacancy (−), 0.70 eV for the Hg vacancy (2−), 1.28 eV for the In vacancy (3−), 0.74 eV for the Hg vacancy (−, spin 1/2), 0.80 eV for Cu on In (−, spin 1/2), 1.83 eV for the In vacancy (2−, spin 1/2), 2.16 eV for the S vacancy (2−), 3.29 eV for the S vacancy (3−, spin 1/2), 3.98 eV for Cu on S (3−), 5.58 eV for Hg on S (4−), 3.02 eV for Hg on S (2−), 4.54 eV for Hg on S (3−, spin 1/2), 3.41 eV for Cu on S (2−, spin 1/2), 3.53 eV for interstitial S (2−), 5.30 eV for In on S (3−), 4.65 eV for In on S (2−, spin 1/2), 2.52 eV for In on Hg (−), 2.53 eV for the S vacancy (−, spin 1/2), 2.78 eV for Hg on S (−, spin 1/2), 2.84 eV for Cu on S (−), 2.99 eV for interstitial S (−, spin 1/2) and 3.57 eV for In on S (−). Where a defect costs more at a greater charge, by these energies it never takes that charge with the Fermi level in the gap. Hg on In (−) has 4 S at 2.53 to 2.64 Å, where In had 4 S at 2.46 to 2.51 Å.", "S on Cu (3+), S on Cu (2+), S on Hg (4+), S on Hg (2+), S on Hg (3+), S on Hg (+), S on In (3+), S on In (2+), Cu on S (3+), Cu on S (2+), Hg on S (4+), Hg on S (3+), In on S (5+) and In on S (4+) are left out, since each doesn't hold that charge here, and takes electrons from the valence band or from distant atoms. Whether a defect holds a charge was tested only in PBEsol or r²SCAN, so a state that is left out might be held with the Fermi level between r²SCAN's band edge and HSE06's. The p-type limit lies beyond r²SCAN's own band edge, so such a state could pin the Fermi level sooner. A hole or an electron in a wide orbital that is made of a band's own states is taken to move with that band's edge from r²SCAN to HSE06. The formation energies above include that change, which is 0.61 eV for the S vacancy (+, spin 1/2), 0.61 eV for the S vacancy (−, spin 1/2), 0.61 eV for the In vacancy (2−, spin 1/2), 0.61 eV for Cu on In (−, spin 1/2), 0.13 eV for Hg on S (3−, spin 1/2) and 0.26 eV for In on Hg (−)."]}, "run_times": {"this_property": ["Our DFT code, r²SCAN single point (10 atoms, 40 k-points): 10 s on 4 vCPUs (AMD EPYC).", "Our DFT code, HSE06 single point with band energies, 2 runs (10 atoms, 100 k-points): 4.4 min (bands at 1 k-point) and 7.2 min (bands at 5 k-points) on 16 vCPUs (AMD EPYC).", "Our DFT code, HSE06 single point (10 atoms, 100 k-points): 3.1 min on 16 vCPUs (AMD EPYC).", "Our DFT code, r²SCAN single point with band energies (10 atoms, 100 k-points, bands at 4 k-points): 22 s on 4 vCPUs (AMD EPYC).", "Our DFT code, r²SCAN DFPT permittivity and Born charges with their ground state (10 atoms, 48 k-points): 2.5 min on 16 vCPUs (AMD EPYC).", "Our DFT code, r²SCAN DFPT Γ-point phonons with their ground state (10 atoms, 48 k-points): 17 min on 16 vCPUs (AMD EPYC).", "pydefect, finite-size charge corrections, 189 runs: 2 to 4 s each on 4 vCPUs, summing to 7.3 min.", "Its runs, timed or not, include those on the perfect crystal, and any on an element, but not those behind its hull of competing phases."]}}